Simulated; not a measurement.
{"formula": "Y6BiAs2Se3", "space_group": "C2/m", "property": "orbital make-up of the electronic states", "method": {"name": "r²SCAN+rVV10, with Löwdin's projections of the states", "program": "our DFT code", "known_error": "In our tests on 61 crystals, our DFT code and VASP agreed within 0.05 eV on a centre and 1 point on a share nine times in ten, but another choice of orbitals often changes a share by 10 to 60% of itself, and typically moves a centre by 0.1 eV, or by 0.3 for an early metal's d and 0.7 for a metal's p."}, "notes": ["Our DFT code projects the states on free atoms' orbitals, made orthogonal by Löwdin's method, and our own script averages over energy, so counts and shares are approximate.", "A shell's centre is the mean energy of the middle 80% of its filled states, over all its element's atoms, and its marks are the means around their 10% and 90% points. Its count includes its share of the bonds, so a formally empty shell has one too.", "Energies are from the Fermi level, and states are counted down to −17 eV. A shell may have gaps between its marks, so its centre is a mean and needn't be a level. Weight in a distant band can pull a mark far out, and the centre too.", "Densities of states are of both spins, and are converged to about 5%, except beside narrow peaks and in dips. Those at the Fermi level are averaged over about 0.1 eV, so beside a steep edge they take in its tail.", "The rest of the states lies in shells that aren't named, such as most elements' outer s, or in no orbital, as between the atoms. Most metals' empty p shells aren't projected on, so their neighbours' counts and shares take in part of that weight.", "The d shell of Y is wide enough to take in part of the neighbours' states, so its weight in the filled states and at the Fermi level can be too high.", "These states are calculated without spin–orbit coupling, which would split Bi 6p and Se 4p."], "values": {"filled_shells": {"Y 4d": {"electrons_per_atom": 2.1, "centre_eV": null, "lower_mark_eV": null, "upper_mark_eV": -0.5}, "Bi 6s": {"electrons_per_atom": 1.5, "centre_eV": -11.54, "lower_mark_eV": -11.9, "upper_mark_eV": -10.9}, "Bi 6p": {"electrons_per_atom": 3.8, "centre_eV": -2.84, "lower_mark_eV": -4.7, "upper_mark_eV": -1.8}, "As 4s": {"electrons_per_atom": 1.5, "centre_eV": -11.49, "lower_mark_eV": -11.8, "upper_mark_eV": -11.1}, "As 4p": {"electrons_per_atom": 3.9, "centre_eV": -3.4, "lower_mark_eV": -4.7, "upper_mark_eV": -2.5}, "Se 4p": {"electrons_per_atom": 4.7, "centre_eV": -4.96, "lower_mark_eV": -5.9, "upper_mark_eV": -3.6}}, "states_at_the_fermi_level_per_eV_per_atom": 0.34, "mean_states_per_eV_per_atom_in_ranges_from_the_fermi_level": {"−1.5 to 0 eV": 0.17, "−0.3 to 0 eV": 0.3, "0 to 0.3 eV": 0.34, "0 to 1.5 eV": 0.56}, "shares_at_the_fermi_level_percent": {"Y 4d": 83, "Se 4p": 5, "Bi 6p": 3, "As 4p": 3, "the rest": 6}, "states_at_the_fermi_level_per_eV_per_atom_of_its_element": {"Y 4d": 0.57, "Bi 6s": 0.005, "Bi 6p": 0.14, "As 4s": 0.003, "As 4p": 0.057, "Se 4p": 0.07}}, "structure": {"cell": {"a": 18.046, "b": 4.139, "c": 8.306, "beta": 102.85}, "sites": [["Y", "4i", 0.1708, 0, 0.5775], ["Y", "4i", 0.1729, 0, 0.1], ["Y", "4i", 0.4946, 0, 0.7334], ["Bi", "2a", 0, 0, 0], ["As", "4i", 0.3324, 0, 0.6644], ["Se", "2c", 0, 0, 0.5], ["Se", "4i", 0.3363, 0, 0.1664]], "relaxed_in": "r²SCAN+rVV10", "starting_structure": "a calculated one from the Alexandria database"}, "ground_state": {"method": "r²SCAN+rVV10", "program": "our DFT code", "energy_above_hull_meV_per_atom": 30, "magnetic_order": "none"}, "notes_on_the_results": {"notes": ["Part of Y 4d lies far down, among the s bands, which pull its lower mark down to −9.8 eV, and can pull its centre too, which comes out at −3.62 eV, so neither is given as a value.", "Within 1.5 eV of the Fermi level the density of states, per eV and atom and averaged over about 0.1 eV, is highest (0.83) at the upper end of that range. Within 1.5 eV of the Fermi level it is lowest (0.060) at −1.35 eV."]}, "run_times": {"this_property": ["Our DFT code, r²SCAN+rVV10 single point with density of states (12 atoms, 405 k-points, 2,048-point k-mesh for the density of states): 1.8 min on 16 vCPUs (AMD EPYC)."]}}